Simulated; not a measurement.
{"formula": "YZnAsO", "space_group": "P4/nmm", "property": "Seebeck coefficient against doping and temperature", "of": {"carriers": "electrons"}, "method": {"name": "Boltzmann equation at a constant relaxation time, on r²SCAN's bands with spin–orbit coupling", "program": "The DFT code and BoltzTraP2 26.3.1", "known_error": "In our only tests with gaps over 1 eV in r²SCAN, on three oxides and TiCoSb, whose gaps reach 2.2 eV, it fell short of all 14 measured coefficients, typically by a third. Our checks add no k-points between the lines that a note describes, so a value can occasionally be off by several times what they show, above all where many bands cross near an edge, as in a supercell."}, "notes": ["Each mass is that of one parabolic band with as many electrons and the same conductivity or Seebeck coefficient.", "The values without an axis are for grains of all orientations side by side.", "While one sign of carrier conducts, the coefficient depends on how the relaxation time changes with energy, and not on its length. The second set of values has scattering in proportion to the density of states, which in doped crystals missed measurements by more, nearly always falling short, and sometimes had the wrong sign.", "Doping only moves the Fermi level in the static crystal's bands, which is crude at 10²¹ per cm³. Phonon drag and polarons are left out, and whether the crystal can be so doped or so heated isn't calculated.", "The remaining notes are on the crystal's structure and ground state.", "The gap in r²SCAN is typically 20 to 30% too narrow, by our tests."], "caution": "Some of these results are doubtful; see the notes after them.", "structure": {"origin_choice": 2, "cell": {"a": 3.938, "c": 8.88}, "sites": [["Y", "2c", 0.25, 0.25, 0.3783], ["Zn", "2a", 0.75, 0.25, 0], ["As", "2c", 0.25, 0.25, 0.8197], ["O", "2b", 0.75, 0.25, 0.5]], "relaxed_in": "r²SCAN", "starting_structure": "a calculated one from the Materials Project"}, "values": {"net_doping_per_cm3": [1e+18, 1e+19, 1e+20, 1e+21], "seebeck_coefficient_microvolt_per_K": {"300 K": [-610, -413, -225, -81], "600 K": [-714, -516, -321, -147], "900 K": [-772, -575, -378, -193]}, "seebeck_coefficient_with_scattering_by_density_of_states_microvolt_per_K": {"300 K": [-515, -322, -158, -43], "600 K": [-642, -445, -254, -96], "900 K": [-707, -511, -316, -144]}, "seebeck_coefficient_by_axis_microvolt_per_K": {"a": {"300 K": [-606, -410, -224, -87], "600 K": [-720, -522, -327, -156], "900 K": [-781, -584, -387, -202]}, "c": {"300 K": [-620, -422, -229, -63], "600 K": [-694, -496, -298, -113], "900 K": [-735, -537, -340, -148]}}, "conductivity_over_relaxation_time_1e18_per_ohm_m_s": {"300 K": [0.043, 0.42, 4.0, 36], "600 K": [0.037, 0.37, 3.7, 35], "900 K": [0.035, 0.35, 3.5, 34]}, "conductivity_over_relaxation_time_by_axis_1e18_per_ohm_m_s": {"a": {"300 K": [0.049, 0.49, 4.6, 42], "600 K": [0.044, 0.44, 4.3, 42], "900 K": [0.042, 0.42, 4.2, 42]}, "c": {"300 K": [0.03, 0.3, 3.0, 24], "600 K": [0.025, 0.25, 2.5, 21], "900 K": [0.021, 0.21, 2.0, 17]}}, "undoped_seebeck_coefficient_microvolt_per_K": {"900 K": 179}, "undoped_seebeck_coefficient_with_scattering_by_density_of_states_microvolt_per_K": {"900 K": 495}, "undoped_seebeck_coefficient_by_axis_microvolt_per_K": {"a": {"900 K": 266}, "c": {"900 K": -563}}, "undoped_conductivity_over_relaxation_time_1e18_per_ohm_m_s": {"900 K": 0.0016}, "undoped_conductivity_over_relaxation_time_by_axis_1e18_per_ohm_m_s": {"a": {"900 K": 0.0022}, "c": {"900 K": 0.00051}}, "undoped_carriers_of_each_sign_per_cm3": {"900 K": 1.9e+16}, "fermi_level_above_the_conduction_band_bottom_eV": {"300 K": [-0.11, -0.05, 0.02, 0.14], "600 K": [-0.29, -0.17, -0.04, 0.12], "900 K": [-0.49, -0.31, -0.13, 0.08]}, "conductivity_mass_in_electron_masses": {"300 K": [0.66, 0.67, 0.7, 0.78], "600 K": [0.75, 0.75, 0.76, 0.81], "900 K": [0.8, 0.8, 0.81, 0.84]}, "seebeck_mass_in_electron_masses": {"300 K": [2.5, 2.5, 2.6, 2.8], "600 K": [2.8, 2.8, 2.8, 3.0], "900 K": [2.9, 2.9, 2.9, 3.0]}, "highest_power_factor_over_relaxation_time_1e10_W_per_m_K2_s": {"300 K": 25, "600 K": 75, "900 K": 130}, "doping_at_that_power_factor_per_cm3": {"300 K": 4e+20, "600 K": 1e+21, "900 K": 1e+21}, "seebeck_coefficient_at_that_power_factor_microvolt_per_K": {"300 K": -128, "600 K": -147, "900 K": -193}, "gap_of_these_bands_eV": 1.53}, "ground_state": {"method": "r²SCAN", "program": "dft", "energy_above_hull_meV_per_atom": 0, "magnetic_order": "none"}, "notes_on_the_results": {"notes": ["The bands have a gap of 1.53 eV, against a gap of 1.61 eV without spin–orbit coupling.", "Within 0.3 eV of their bottom, the conduction bands have minima at Γ (one valley, shared by 2 bands), at a point near k = (0.43, 0.42, 0) (4 valleys, 0.02 eV higher) and at M (one valley, shared by 2 bands, 0.16 eV higher). Here k is in the reciprocal axes of the conventional cell. Valleys with a barrier of under 15 meV between them count as one. Where two bands cross, the interpolation can make the crossing look like a valley.", "The sums count the calculated bands' states within 1.2 eV of the band edges, with BoltzTraP2's limit on the Fermi function's argument (fd._FD_XMAX) set to 60. For the second set, our script finds the mean squared velocity at each energy in bins of 0.005 meV, on up to eight randomly shifted k-meshes.", "BoltzTraP2 interpolated the bands from 1,083 k-points that symmetry leaves distinct, and misses further points near the edges by about 2 meV. The crystal's lattice planes lie up to 8.9 Å apart, so each k-point near a band edge was put on a line of 12 across the zone, at right angles to those planes. As a check, the sums were repeated with lines of half as many, and with a Fourier series that is smoother from one line to the next, each time with other random shifts. That changes the given tables of Seebeck coefficients and conductivities by 1% or less, with a coefficient's size taken as at least 86 μV/K and at most 500.", "The undoped values hang on the gap, and the coefficient above all on the assumption that electrons and holes have the same relaxation time. At 900 K they hold only for a perfect crystal, since a real one's defects can outnumber so few carriers. At 300 and 600 K so few carriers cross the gap that they aren't given.", "The highest power factor is sought among the dopings of 10¹⁷ to 10²¹ per cm³ that give the coefficient the carriers' own sign, and leave the Fermi level within 0.5 eV of the gap. At 600 and 900 K it is still rising at one of those limits."]}, "run_times": {"this_property": ["r²SCAN+SOC single point with band energies, 4 runs (8 atoms, 64 k-points): from 7 s (bands at 40 k-points) to 22 s (bands at 252 k-points) on 16 vCPUs (AMD EPYC), summing to 64 s.", "r²SCAN+SOC single point with band energies, 3 runs (8 atoms, 64 k-points): from 1.9 min (bands at 177 k-points) to 2.9 min (bands at 178 k-points) on 4 vCPUs (Intel Xeon), summing to 7.6 min.", "BoltzTraP2, band interpolation and Boltzmann transport, 3 runs (8 atoms, 7 bands): from 21 s to 48 s (both of those: 1,083 irreducible k-points) on 4 vCPUs (AMD EPYC), summing to 1.7 min.", "BoltzTraP2, band interpolation and search for valleys (8 atoms, 7 bands, 556 irreducible k-points): 18 s on 4 vCPUs (Intel Xeon).", "Together these used 55 vCPU-minutes."]}}